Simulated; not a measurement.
{"material": "amorphous Al₄₆Pb₂₃Ge₁₆Zr₁₅ oxide", "family": "optical oxide films and glasses", "design": {"base": "Al", "second": "Zr", "second_percent": 15, "third": "Pb", "third_percent": 23, "fourth": "Ge", "fourth_percent": 16}, "nominal_atomic_percent": {"Al": 18.11, "Ge": 6.3, "O": 60.63, "Pb": 9.06, "Zr": 5.91}, "method": "One cell of this glass, which learned potentials quenched from the melt and DFT then relaxed. One cell's values scatter about the glass's. Springs kept the hot anions from pairing. So fast a quench leaves more disorder than a real glass has, and the composition may really crystallise or unmix. VASP then calculated the cells in r²SCAN+rVV10 at one k-point, without spin. A learned potential proposes how the ions follow a strain or a field, and directions in which it slides are pinned. That can leave one cell's modulus a fifth too high. The moduli are Voigt's averages, an upper bound. Neighbours are counted within 1.32 times the cation's usual distance to its three nearest anions, and their means are over the cations. The mean bond length averages each kind of bond's median. The formation energy is from the elements' crystals and molecules, with no correction. The electrons' responses are plain r²SCAN's. The spectrum is of independent electrons on a finer mesh, with the empty bands raised by HSE06's shift. Tauc's line is fitted where α is 30,000 to 200,000 per cm, and no gap is given where it ends well below the cells' lowest transitions. The index is at 633 nm, from ε∞ in a finite field, with that spectrum's dispersion.", "check_against_measurements": {"summary": "Against measurements on dense films and bulk glasses of oxides and oxynitrides, this method's mean error, and its root-mean-square error in a change, were: density 1% low and 5% (45 cases); Young's modulus 18% low and 21% (29 cases); index 1% high and 3% (34 cases); dielectric constant κ 3% low and 37% (76 cases); Tauc gap 13% low and 23% (31 cases, and 1 with no value). Over amorphous materials of all sorts, they were 1% high and 2% for 50 bond lengths, and 1% high and 13% for 53 coordination numbers. No formation energy or thermal conductivity was compared.", "properties": {"density": {"bar": "met", "least_change_taken_as_resolved": "12%"}, "Young's modulus": {"bar": "missed, with an error in a change of 21% (23% among films), against a bar of 11% and 64% for predicting no change", "least_change_taken_as_resolved": "26%"}, "refractive index": {"bar": "missed, with an error in a change of 4.1% among films, against a bar of 3.5% and 19% for predicting no change", "least_change_taken_as_resolved": "7%"}, "dielectric constant κ": {"bar": "missed, with an error in a change of 37% (45% among films), against a bar of 15% and 90% for predicting no change", "least_change_taken_as_resolved": "57%"}, "Tauc gap": {"bar": "missed, with an error in a change of 23%, against a bar of 9% and 39% for predicting no change", "least_change_taken_as_resolved": "26%"}, "mean bond length": {"bar": "missed, with an error in a change of 2.7% among films, against a bar of 2% and 22% for predicting no change", "least_change_taken_as_resolved": "4%"}, "mean coordination number": {"bar": "missed, with an error in a change of 13% (15% among films), against a bar of 10% and 69% for predicting no change", "least_change_taken_as_resolved": "17%"}}}, "atoms_in_the_cell": {"Al": 18, "Ge": 6, "O": 60, "Pb": 9, "Zr": 6}, "density_g_per_cm3": 5.174, "youngs_modulus_gpa": 79.183, "mean_coordination": 5.051, "mean_bond_length_angstrom": 2.104, "formation_energy_ev_per_atom": -2.68, "static_dielectric_constant": 14.962, "refractive_index": 1.95, "tauc_gap_ev": 3.982, "bulk_modulus_gpa": 69.372, "shear_modulus_gpa": 30.228, "electronic_dielectric_constant": 3.664, "hse06_gap_between_levels_at_gamma_ev": 4.032, "failures": [], "structure_from_the_learned_potential": {"cubic_cell_side_angstrom": 11.137, "positions_angstrom": {"Al": [[0.942, 9.897, 7.296], [10.456, 6.807, 4.215], [1.415, 0.912, 9.689], [11.009, 10.119, 4.435], [0.108, 9.598, 10.346], [3.813, 7.431, 1.525], [3.635, 10.285, 8.204], [5.69, 6.774, 8.45], [8.173, 10.149, 9.295], [6.176, 9.336, 6.587], [3.493, 5.418, 10.0], [0.986, 8.605, 2.367], [3.004, 3.214, 5.205], [7.547, 0.826, 7.492], [1.078, 4.573, 5.937], [8.011, 10.111, 1.112], [1.166, 6.38, 11.08], [9.837, 7.444, 9.356]], "Ge": [[9.441, 8.482, 6.515], [4.457, 4.483, 2.518], [5.008, 0.96, 6.036], [2.835, 2.239, 1.241], [9.812, 7.53, 1.35], [5.587, 8.919, 10.626]], "O": [[4.569, 9.796, 9.573], [9.245, 6.854, 10.972], [0.544, 6.985, 1.575], [10.219, 2.25, 1.202], [2.853, 4.68, 6.226], [8.413, 8.589, 1.858], [4.307, 1.355, 1.701], [4.225, 3.926, 4.16], [0.457, 3.927, 7.428], [0.806, 10.758, 5.785], [4.698, 4.219, 10.311], [0.217, 4.841, 0.177], [0.429, 5.779, 4.95], [2.546, 2.106, 10.672], [1.25, 3.079, 4.965], [0.001, 2.118, 9.567], [4.565, 6.223, 2.578], [3.014, 3.967, 1.64], [2.997, 6.575, 0.21], [1.001, 11.001, 0.014], [4.022, 6.325, 8.595], [4.742, 10.457, 6.728], [9.881, 11.128, 3.414], [11.036, 8.461, 7.188], [6.771, 5.695, 5.554], [7.255, 10.187, 7.737], [2.735, 8.454, 2.43], [6.88, 5.453, 8.397], [9.584, 9.227, 9.69], [1.134, 10.372, 3.008], [9.158, 7.073, 5.438], [1.76, 5.352, 9.547], [7.028, 10.901, 2.313], [6.183, 7.424, 9.995], [5.999, 1.677, 7.333], [7.081, 9.921, 10.708], [5.855, 0.812, 4.533], [2.494, 9.131, 7.602], [9.274, 0.006, 0.47], [8.934, 3.927, 6.362], [6.872, 9.391, 4.98], [8.505, 7.817, 7.849], [9.419, 9.847, 5.447], [5.025, 8.635, 1.091], [8.282, 1.111, 5.961], [1.478, 1.751, 2.193], [5.618, 7.803, 7.062], [10.873, 9.169, 1.095], [3.487, 1.674, 5.793], [0.511, 10.633, 8.825], [9.444, 6.435, 2.79], [0.019, 8.383, 3.887], [7.237, 2.064, 0.256], [10.017, 5.882, 8.48], [5.981, 3.806, 2.098], [0.516, 7.774, 9.986], [8.454, 0.772, 8.993], [9.024, 3.763, 9.888], [2.871, 0.669, 8.608], [7.914, 1.986, 3.355]], "Pb": [[4.711, 2.041, 9.729], [4.51, 6.212, 5.443], [3.373, 10.578, 3.235], [10.857, 1.932, 6.43], [7.183, 5.026, 10.71], [1.896, 6.888, 7.732], [0.071, 4.002, 2.246], [7.124, 3.269, 5.145], [7.221, 7.388, 3.627]], "Zr": [[8.335, 5.651, 7.016], [11.015, 0.402, 1.684], [7.947, 0.002, 4.278], [9.151, 1.923, 10.639], [6.455, 1.79, 2.025], [11.008, 4.211, 9.357]]}}, "structure_relaxed_by_dft": {"cubic_cell_side_angstrom": 11.128, "positions_angstrom": {"Al": [[0.923, 9.895, 7.285], [10.414, 6.775, 4.21], [1.417, 0.914, 9.667], [10.927, 10.095, 4.443], [0.112, 9.595, 10.335], [3.796, 7.454, 1.563], [3.629, 10.252, 8.227], [5.713, 6.737, 8.449], [8.163, 10.146, 9.298], [6.168, 9.311, 6.593], [3.502, 5.428, 10.009], [0.97, 8.589, 2.389], [2.976, 3.144, 5.156], [7.513, 0.825, 7.511], [1.089, 4.541, 5.878], [8.002, 10.131, 1.131], [1.176, 6.409, 11.066], [9.821, 7.449, 9.34]], "Ge": [[9.419, 8.45, 6.52], [4.436, 4.478, 2.513], [4.972, 0.929, 6.057], [2.867, 2.261, 1.189], [9.793, 7.534, 1.347], [5.602, 8.882, 10.64]], "O": [[4.543, 9.749, 9.607], [9.221, 6.861, 10.955], [0.54, 6.975, 1.583], [10.409, 2.25, 1.174], [2.86, 4.613, 6.175], [8.406, 8.603, 1.876], [4.44, 1.49, 1.491], [4.221, 3.797, 4.112], [0.468, 3.95, 7.386], [0.738, 10.748, 5.785], [4.68, 4.212, 10.363], [0.219, 4.877, 0.163], [0.44, 5.753, 4.89], [2.475, 2.165, 10.632], [1.22, 3.048, 4.906], [0.011, 2.117, 9.491], [4.475, 6.224, 2.649], [2.952, 3.982, 1.657], [3.005, 6.594, 0.221], [1.001, 10.997, 0.004], [4.04, 6.291, 8.581], [4.734, 10.419, 6.759], [9.818, 11.115, 3.403], [11.02, 8.445, 7.19], [6.763, 5.687, 5.561], [7.235, 10.174, 7.749], [2.715, 8.516, 2.403], [6.892, 5.409, 8.401], [9.578, 9.233, 9.685], [1.048, 10.326, 3.063], [9.145, 7.029, 5.447], [1.772, 5.372, 9.539], [7.016, 10.959, 2.297], [6.215, 7.404, 9.981], [5.959, 1.67, 7.353], [7.079, 9.923, 10.716], [5.837, 0.803, 4.56], [2.475, 9.127, 7.593], [9.272, 0.038, 0.502], [8.943, 3.894, 6.347], [6.831, 9.378, 4.971], [8.489, 7.795, 7.866], [9.357, 9.808, 5.441], [5.09, 8.561, 1.125], [8.251, 1.098, 5.98], [1.747, 1.477, 2.257], [5.637, 7.769, 7.065], [10.865, 9.163, 1.093], [3.43, 1.597, 5.765], [0.504, 10.628, 8.815], [9.426, 6.394, 2.768], [11.086, 8.351, 3.887], [7.337, 2.187, 0.232], [10.028, 5.89, 8.463], [6.007, 3.897, 2.086], [0.517, 7.782, 9.98], [8.443, 0.779, 9.002], [9.077, 3.771, 9.881], [2.89, 0.655, 8.628], [7.9, 2.038, 3.38]], "Pb": [[4.719, 2.033, 9.764], [4.507, 6.19, 5.457], [3.241, 10.782, 3.22], [10.749, 1.956, 6.429], [7.223, 4.991, 10.733], [1.9, 6.873, 7.695], [0.066, 4.134, 2.238], [7.058, 3.257, 5.155], [7.175, 7.382, 3.615]], "Zr": [[8.339, 5.616, 7.014], [11.039, 0.378, 1.709], [7.897, 0.009, 4.274], [9.254, 1.921, 10.606], [6.505, 1.874, 1.964], [11.04, 4.234, 9.317]]}}, "run_times": ["melt and quench on the learned potential PET-MAD-S 1.6, 6 runs (99 to 102 atoms): 3,964 to 5,429 s each on 4 vCPUs (AMD EPYC, Intel Xeon).", "r²SCAN+rVV10 relaxation in VASP, 6 runs (99 to 102 atoms): 470 to 1,671 s each on 16 vCPUs (AMD EPYC, Intel Xeon).", "r²SCAN response to a field in VASP, 4 runs (99 to 102 atoms): 1,391 to 2,349 s each on 16 vCPUs (AMD EPYC, Intel Xeon).", "r²SCAN response to a field in VASP (again, by damped steps, as the Born charges had missed their sum rule), 4 runs (99 to 102 atoms): 1,720 to 3,791 s each on 16 vCPUs (AMD EPYC).", "r²SCAN+rVV10 force constants in VASP, 4 runs (99 to 102 atoms): 624 to 956 s each on 16 vCPUs (AMD EPYC).", "r²SCAN+rVV10 elastic constants in VASP, 5 runs (99 to 102 atoms): 1,424 to 1,555 s each on 16 vCPUs (AMD EPYC, Intel Xeon).", "HSE06 levels in VASP, 4 runs (99 to 102 atoms): 136 to 349 s each on 16 vCPUs (AMD EPYC).", "r²SCAN optical spectrum in VASP, 4 runs (99 to 102 atoms): 481 to 931 s each on 16 vCPUs (AMD EPYC, Intel Xeon).", "r²SCAN+rVV10 elastic constants in VASP, with no result: 1,684 s on 16 vCPUs (AMD EPYC)."]}